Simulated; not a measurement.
{"formula": "NiP", "space_group": "Pbca", "property": "optical response and colour of a metal", "method": {"name": "r²SCAN", "program": "dft", "known_error": "In our tests on 21 metals, its reflectance near 633 nm missed the measured one by 4 percentage points in the median, but by 19 to 28 in copper, TiN and AuAl₂, and in an earlier test by 38 in VN."}, "notes": ["The spectrum is that of independent particles, without local fields or spin–orbit coupling. The free electrons' damping isn't calculated, but taken as 0.1 eV. The transitions between bands are smeared by 0.1 eV, and their lifetimes, which would smooth peaks and dips, are left out.", "A reflectance is a flat surface's at normal incidence, and the colour is that of its mirror reflection in daylight. They and ε are means over polarisations. The film is free-standing and has that mean ε, and the sunlight is AM1.5G. The sphere is far smaller than the wavelength, and a value for a range is a mean over photon energy.", "The lowest plasmon is taken as the first energy at which ε₁ rises through zero with an ε₂ under 2, or under 5 if that zero is sharp. The strongest peak of energy loss can lie far higher. Over 8 eV ε₁ often grazes zero, so the plasmon can be many eV wide, and another zero could have counted. Its energy hasn't been tested against measurement."], "structure": {"cell": {"a": 4.851, "b": 6.873, "c": 5.997}, "sites": [["Ni", "8c", 0.0151, 0.1021, 0.1935], ["P", "8c", 0.1743, 0.1124, 0.5567]], "relaxed_in": "r²SCAN", "starting_structure": "a measured one from the Crystallography Open Database"}, "values": {"unscreened_plasma_energy_of_free_electrons_eV": 2.59, "least_unscreened_plasma_energy_over_polarisations_eV": 2.34, "polarisation_of_plasmon_and_onset": "along b", "lowest_plasmon_eV": 21.53, "interband_onset_eV": null, "reflectance_percent": {"450 nm": 49, "550 nm": 51, "633 nm": 54, "650 nm": 54}, "permittivity_at_633_nm": {"ε1": 2.6, "ε2": 23}, "interband_ε2": {"0.5 eV": 53, "0.75 eV": 61, "1 eV": 43, "1.25 eV": 34, "1.5 eV": 24, "2 eV": 23, "3 eV": 16, "5 eV": 9.8}, "colour_CIELAB": {"L*": 77, "a*": 2, "b*": 3, "C*": 3}, "sunlight_absorbed_by_an_opaque_piece_percent": 44, "daylight_through_a_10_nm_film_percent": 23, "width_of_hyperbolic_range_eV": 0.0, "absorption_of_a_small_sphere_in_water_um2_per_um3": {"400 to 700 nm": 13, "700 to 1350 nm": 4.9}, "mean_interband_ε2_from_800_to_2500_nm": 44}, "ground_state": {"method": "r²SCAN", "program": "dft", "energy_above_hull_meV_per_atom": 17, "magnetic_order": "none"}, "notes_on_the_results": {"notes": ["The free electrons' plasma energy is 2.59 eV (2.5 along a, 2.9 along b and 2.3 along c). The plasmon is given for light polarised along b, where the crystal conducts best. That polarisation's ε₁ first rises through zero at 0.32 eV, but with an ε₂ of 72 that is too damped to count as a plasmon. The lowest zero that is sharp, or has little loss, is the plasmon at 21.53 eV.", "Up to 8 eV, the mean ε₂ of the transitions between bands has a local peak of 65 at 0.7 eV. For light polarised along b, the ε₂ of the transitions between bands is already over 1 at 0.3 eV, the lowest energy that is looked at, so no onset is given. A clear window, in which it stays under 1 just above the plasmon, is looked for only where the plasmon lies under 5 eV.", "At 633 nm, depending on the polarisation, it reflects 48% along a, 57% along b and 57% along c, a contrast of 8 points by the unrounded values.", "The absorption of a small sphere of it in water has no strong, clear peak between 0.5 and 5 eV, but rises to 46 μm² per μm³ by 5 eV. The sphere's plasmon needs ε₁ near −3.5 and a small ε₂.", "From 2.51 eV to 4.58 eV, ε₁ is negative for one polarisation and positive for another, and that is the widest of several such stretches. But to count as hyperbolic it has to be larger in size than ε₂ in both, and no such range is 0.05 eV wide. Within that stretch it comes nearest at 3.26 eV, where ε is 4.2 + 15i along a, 0.98 + 15i along b and −3.5 + 12i along c."]}, "run_times": {"this_property": ["r²SCAN single point with independent-particle optics (16 atoms, 300 k-points, 104 empty bands): 46 min on 4 vCPUs (AMD EPYC)."]}}